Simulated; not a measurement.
{"fragment": "cyclo[CCHCH(O)CHCHCH]", "formula": "C6H5O", "face": "Mo(321)", "about": "Part of a network of reactions for the thermal atomic layer deposition of Mo on itself. The slab was cut from the crystal at rev-vdW-DF2's lattice (a = 3.149 Å), and is 8.2 Å thick, with its lowest 45% of atoms held. It has narrow (110) terraces, between close-packed steps. In rev-vdW-DF2's tests of this slab with Cl, CO and an adatom, a finer k-mesh than the energies' moved an energy of adsorption by up to 0.02 eV (0.9%), a wider cell (where the site was the same) by 0.010 eV (0.5%), and more held layers by 0.007 eV (0.4%), where the percentages are of those energies' mean size.", "method": "Plane-wave PAW DFT. rev-vdW-DF2 made the structures and vibrations, from starts that learned potentials proposed, and r²SCAN+rVV10, optB88-vdW and RPBE are single points on those structures. optB88-vdW is close kin to rev-vdW-DF2, so their agreement shows little, and RPBE has no dispersion, so it binds large fragments too weakly. A star marks what is adsorbed. Each fragment is alone in its cell on a clean face, where a film that grows is crowded and rough. Energies are electronic, with no zero-point energy unless they say so. The slab is Mo66, with its lowest 30 atoms held, in a cell of 1.11 nm² by 25 Å, with a dipole correction. Its k-mesh is 2×2 shifted for structures and 3×3 for energies, which are extrapolated from a Gaussian smearing of 0.2 eV. Each energy had a search for lower electronic states. rev-vdW-DF2's also tested for a magnet, and the other methods have spin only where it found one. Free molecules and solids were relaxed in rev-vdW-DF2 too, in cells and meshes of their own, and each method has one cutoff for them and the slab. Atoms count as bonded within 1.22 times the sum of their covalent radii plus 0.1 Å, and hollows of different stacking aren't told apart. Wavenumbers are with the slab held still, so by the reduced mass the stretch of a bond to one of its atoms is too low, by up to about half where that atom is much the lighter.", "search": "The learned potential PET-MAD relaxed 112 starts, which were made by docking it at random sites. It then tried 96 changes to the lowest. Another learned potential relaxed 144 more starts. DFT relaxed 5 of the proposed structures.", "known_errors": ["Against 9 binding energies of H, O and small molecules on Ru, Rh and Ir, derived from measurements, the mean absolute error was 0.33 eV (29% of the mean size) in rev-vdW-DF2, 0.49 (43%) in r²SCAN+rVV10, 0.33 (29%) in optB88-vdW and 0.29 (25%) in RPBE. In rev-vdW-DF2, all of them were too strong. RPBE's error is mostly that of NH₃ and two alkanes, which it binds too weakly or not at all. In rev-vdW-DF2, 7 differences between them of over 0.2 eV (0.61 on average) were 25% off, and 100% had the right sign. So rev-vdW-DF2 missed our pass mark (0.2 eV and 25%, with differences under 50% off and 85% right in sign). Trends between faces are barely tested. No measured case had a halogen, a precursor or a large ligand, or was on Mo or a compound.", "A random 75 early fragments were searched again, about three times as hard and from another seed. In rev-vdW-DF2 that found a state over 0.1 eV lower (3% of a mean formation energy) in 6 of them, by at most 0.8 eV. The larger ones among them had had about 50 to 65 starts on PET-MAD, where later ones have 112."], "first_starts_that_became_something_else_on_PET-MAD": {"cyclo[C(O)CHCCHCHCH]* + H*": 16, "CHCHCHCCHCHO*": 4, "CHCCHCHCHCHO*": 3, "cyclo[CCHCHCHCHCH]* + O*": 3, "others": 7}, "formation_energy_eV": {"reaction": "H2O(g) + 6 CH4(g) → cyclo[CCHCH(O)CHCHCH]* + 10.5 H2(g)", "rev-vdW-DF2": 4.35, "r²SCAN+rVV10": 4.94, "optB88-vdW": 4.46, "RPBE": 6.98, "range": "2.63 eV, 51% of their mean size (0.59 eV without RPBE)", "signs": "agree"}, "in_rev-vdW-DF2": {"bonded": "O to 2 Mo; C to 1 Mo (×3); C to 2 Mo (×2); H to 1 Mo; C to 3 Mo", "bonds_to_the_slab_Å": {"O1–Mo(s)": [2.05, 2.2], "C2–Mo(s)": [2.48], "C4–Mo(s)": [2.25, 2.46], "H5–Mo(s)": [2.0], "C6–Mo(s)": [2.17, 2.51, 2.57], "C7–Mo(s)": [2.44], "C9–Mo(s)": [2.25], "C11–Mo(s)": [2.37, 2.42]}, "own_bonds_Å": {"O1–C2": 1.51, "C2–C4": 1.55, "C4–H5": 1.16, "C4–C6": 1.5, "C6–C7": 1.45, "C7–C9": 1.42, "C2–C11": 1.55, "C9–C11": 1.45}, "bader_charge_e": -2.0, "bader_charges_e": {"O1": -1.04, "C2": 0.37, "C4": -0.33, "C6": -0.49, "C7": -0.15, "C9": -0.18, "C11": -0.29}, "work_function_eV": {"clean": 4.45, "with_it": 4.02}, "d_band_centre_of_the_bonded_atoms_when_clean_eV": -0.19, "largest_move_of_a_slab_atom_Å": 0.2, "wavenumbers_cm-1": "153 163 192 260 285 334 374 410 432 458 522 565 596 690 728 786 813 848 881 921 944 968 1020 1094 1145 1179 1223 1285 1342 1358 1384 2346 2894 3020 3043 3072", "poses_and_their_eV_above_it_on_the_structures_mesh": [["O to 2 Mo; C to 1 Mo (×3); C to 2 Mo (×2); H to 1 Mo; C to 3 Mo", 0.0], ["O to 3 Mo; C to 2 Mo (×3); C to 1 Mo (×2)", 0.15], ["O to 2 Mo; C to 1 Mo (×3); C to 3 Mo; C to 2 Mo", 0.29], ["O to 2 Mo; C to 2 Mo (×2); C to 3 Mo; C to 1 Mo (×2)", 0.4], ["O to 3 Mo; C to 2 Mo (×3); C to 3 Mo; C to 1 Mo", 0.58]], "structure_Å": "O1 0.00 0.00 1.44; C2 1.42 -0.34 1.80; H3 1.58 0.18 2.76; C4 2.51 0.02 0.77; H5 2.91 1.05 1.11; C6 3.68 -0.91 0.60; C7 3.79 -2.09 1.43; H8 4.78 -2.54 1.59; C9 2.68 -2.54 2.18; H10 2.79 -3.32 2.95; C11 1.41 -1.88 1.99; H12 0.62 -2.20 2.67; Mo(s) -1.66 0.56 0.10; Mo(s) 0.12 -1.49 0.03; Mo(s) 2.19 -0.57 -1.39; Mo(s) 3.11 1.92 -0.68; Mo(s) 4.19 -2.44 -1.40; Mo(s) 5.22 -0.03 -0.66; Mo(s) 2.11 -3.27 0.13"}, "run_times": ["a search for a fragment's poses with the learned potential PET-MAD (78 atoms): 593 s on 16 vCPUs (AMD EPYC).", "relaxations with a learned potential, and not DFT (78 atoms): 36 s on one shared H100.", "rev-vdW-DF2 relaxation of a slab, 6 runs (66 to 78 atoms): 29 to 139 s each on 16 vCPUs (AMD EPYC).", "rev-vdW-DF2 single point on a slab, with a search for lower electronic states, 3 runs (66 to 78 atoms): 16 to 735 s each on 16 vCPUs (AMD EPYC, Intel Xeon).", "r²SCAN+rVV10 single point on a slab, with a search for lower electronic states, 2 runs (66 to 78 atoms): 117 to 350 s each on 16 vCPUs (AMD EPYC, Intel Xeon).", "optB88-vdW single point on a slab, with a search for lower electronic states, 2 runs (66 to 78 atoms): 36 to 128 s each on 16 vCPUs (AMD EPYC, Intel Xeon).", "RPBE single point on a slab, with a search for lower electronic states, 2 runs (66 to 78 atoms): 34 to 92 s each on 16 vCPUs (AMD EPYC, Intel Xeon).", "rev-vdW-DF2 force constants of an adsorbate by finite differences in the DFT code, 2 runs (78 atoms): 663 to 1,783 s each on 16 vCPUs (AMD EPYC, Intel Xeon)."]}